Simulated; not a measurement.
{"formula": "C30H18N6", "space_group": "P-1", "property": "band gap", "method": {"name": "HSE06, without phonons or spin–orbit coupling, but for the values that name the coupling", "program": "dft", "known_error": ""}, "notes": ["Coordinates of k are in the reciprocal axes of the conventional cell."], "structure": {"cell": {"a": 6.981, "b": 6.957, "c": 12.441, "alpha": 77.36, "beta": 90.16, "gamma": 64.48}, "sites": [["C", "2i", 0.0167, 0.4942, 0.249], ["C", "2i", 0.0336, 0.5096, 0.9436], ["C", "2i", 0.0461, 0.7084, 0.5268], ["C", "2i", 0.0778, 0.5121, 0.1432], ["C", "2i", 0.1588, 0.5473, 0.7286], ["C", "2i", 0.2102, 0.5504, 0.919], ["C", "2i", 0.2118, 0.9465, 0.1419], ["C", "2i", 0.2248, 0.5585, 0.6116], ["C", "2i", 0.2448, 0.9431, 0.2509], ["C", "2i", 0.2727, 0.5689, 0.813], ["C", "2i", 0.3568, 0.9727, 0.0668], ["C", "2i", 0.4026, 0.6152, 0.5952], ["C", "2i", 0.4215, 0.9684, 0.2905], ["C", "2i", 0.4356, 0.006, 0.7793], ["C", "2i", 0.4635, 0.0018, 0.8931], ["H", "2i", 0.1079, 0.5096, 0.3144], ["H", "2i", 0.0731, 0.9355, 0.1097], ["H", "2i", 0.1328, 0.9249, 0.3077], ["H", "2i", 0.2157, 0.5433, 0.1292], ["H", "2i", 0.279, 0.3948, 0.5948], ["H", "2i", 0.2998, 0.5738, 0.9818], ["H", "2i", 0.2983, 0.99, 0.7498], ["H", "2i", 0.4094, 0.602, 0.7967], ["H", "2i", 0.4416, 0.9705, 0.3767], ["N", "2i", 0.0949, 0.178, 0.5405], ["N", "2i", 0.3231, 0.9749, 0.9605], ["N", "2i", 0.4538, 0.3452, 0.4181]], "relaxed_in": "r²SCAN+rVV10", "starting_structure": "a measured one from the Crystallography Open Database"}, "values": {"band_gap_eV": 2.85, "gap_type": "direct", "valence_top_at": "zone-boundary point k = (0, 0, 0.5)", "conduction_bottom_at": "zone-boundary point k = (0, 0, 0.5)", "least_direct_gap_eV": 2.85, "band_gap_with_spin_orbit_eV": 2.85}, "ground_state": {"method": "r²SCAN+rVV10", "program": "dft", "energy_above_hull_meV_per_atom": 278, "band_gap_eV": 2.22, "magnetic_order": "none"}, "notes_on_the_results": {"notes": ["The valence bands are as high at Γ, to within 0.01 eV.", "Spin–orbit coupling doesn't change the gap in r²SCAN on this structure, and so is taken not to change HSE06's.", "The remaining notes are on the crystal's structure and ground state.", "Its volume ends 8% smaller than in the measured structure from which it began. The calculation leaves out thermal and zero-point expansion."]}, "run_times": {"this_property": ["HSE06 single point with band energies (54 atoms, 24 k-points, bands at 7 k-points): 40 s on 32 vCPUs (Intel Xeon).", "r²SCAN single point, 2 runs (54 atoms): 12 s (24 k-points) and 40 s (90 k-points) on 16 vCPUs (Intel Xeon).", "r²SCAN single point with band energies, 2 runs (54 atoms, 24 k-points): 19 s (bands at 45 k-points) and 33 s (bands at 89 k-points) on 16 vCPUs (Intel Xeon).", "r²SCAN+SOC single point with band energies (54 atoms, 24 k-points, with a search for the band edges over many further k-points): 44 s on 16 vCPUs (Intel Xeon).", "Together these used 61 vCPU-minutes.", "Of these, the runs added for a study of the band edges with spin–orbit coupling (methods run: r²SCAN, r²SCAN+SOC) used 39 vCPU-minutes.", "A calculation may also rest on runs that weren't added for it."]}}